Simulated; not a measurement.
{"formula": "Sc2NiSn", "space_group": "P2_1/m", "property": "optical response and colour of a metal", "method": {"name": "r²SCAN", "program": "dft", "known_error": "In our tests on 21 metals, its reflectance near 633 nm missed the measured one by 4 percentage points in the median, but by 19 to 28 in copper, TiN and AuAl₂, and in an earlier test by 38 in VN."}, "notes": ["The spectrum is that of independent particles, without local fields or spin–orbit coupling. The free electrons' damping isn't calculated, but taken as 0.1 eV. The transitions between bands are smeared by 0.1 eV, and their lifetimes, which would smooth peaks and dips, are left out.", "A reflectance is a flat surface's at normal incidence, and the colour is that of its mirror reflection in daylight. They and ε are means over polarisations. The film is free-standing and has that mean ε, and the sunlight is AM1.5G. The sphere is far smaller than the wavelength, and a value for a range is a mean over photon energy.", "The lowest plasmon is taken as the first energy at which ε₁ rises through zero with an ε₂ under 2, or under 5 if that zero is sharp. The strongest peak of energy loss can lie far higher. Over 8 eV ε₁ often grazes zero, so the plasmon can be many eV wide, and another zero could have counted. Its energy hasn't been tested against measurement."], "structure": {"cell": {"a": 5.678, "b": 4.315, "c": 6.958, "beta": 113.27}, "sites": [["Sc", "2e", 0.1554, 0.25, 0.4316], ["Sc", "2e", 0.256, 0.25, 0.9203], ["Ni", "2e", 0.6387, 0.25, 0.3166], ["Sn", "2e", 0.6798, 0.25, 0.7643]], "relaxed_in": "r²SCAN", "starting_structure": "a guess, made by putting other elements into a known structure and scaling its cell"}, "values": {"unscreened_plasma_energy_of_free_electrons_eV": 1.87, "least_unscreened_plasma_energy_over_polarisations_eV": 1.7, "polarisation_of_plasmon_and_onset": "in the direction in which the crystal conducts best", "lowest_plasmon_eV": 14.2, "interband_onset_eV": null, "reflectance_percent": {"450 nm": 45, "550 nm": 47, "633 nm": 52, "650 nm": 53}, "permittivity_at_633_nm": {"ε1": -0.52, "ε2": 17}, "interband_ε2": {"0.5 eV": 33, "0.75 eV": 36, "1 eV": 47, "1.25 eV": 30, "1.5 eV": 23, "2 eV": 16, "3 eV": 13, "5 eV": 8.3}, "plasmonic_quality_−ε1/ε2_at_633_nm": 0.03, "colour_CIELAB": {"L*": 75, "a*": 2, "b*": 3, "C*": 3}, "sunlight_absorbed_by_an_opaque_piece_percent": 47, "daylight_through_a_10_nm_film_percent": 29, "width_of_hyperbolic_range_eV": 0.0, "absorption_of_a_small_sphere_in_water_um2_per_um3": {"400 to 700 nm": 17, "700 to 1350 nm": 4.8}, "mean_interband_ε2_from_800_to_2500_nm": 35}, "ground_state": {"method": "r²SCAN", "program": "dft", "energy_above_hull_meV_per_atom": 66, "magnetic_order": "none"}, "notes_on_the_results": {"notes": ["The free electrons' plasma energy is 1.87 eV (2.0 along b, 1.9 at 52° from a and 1.7 at 29° from c). The plasmon is given for light polarised in the direction in which the crystal conducts best. That polarisation's ε₁ first rises through zero at 0.25 eV, but with an ε₂ of 63 that is too damped to count as a plasmon. The lowest zero that is sharp, or has little loss, is the plasmon at 14.20 eV.", "Up to 8 eV, the mean ε₂ of the transitions between bands has a local peak of 47 at 1.0 eV. For light polarised in the direction in which the crystal conducts best, the ε₂ of the transitions between bands is already over 1 at 0.3 eV, the lowest energy that is looked at, so no onset is given. A clear window, in which it stays under 1 just above the plasmon, is looked for only where the plasmon lies under 5 eV.", "At 633 nm, by axis, ε is −4.5 + 15i along c, 1.4 + 16i along b and 1.5 + 18i perpendicular to the bc plane. Depending on the polarisation, the reflectance runs from 49 to 56%, a contrast of 7 points.", "The absorption of a small sphere of it in water has no strong, clear peak between 0.5 and 5 eV, but rises to 59 μm² per μm³ by 5 eV. The sphere's plasmon needs ε₁ near −3.5 and a small ε₂.", "From 1.05 eV to 2.70 eV, ε₁ is negative for one polarisation and positive for another, and that is the widest of several such stretches. But to count as hyperbolic it has to be larger in size than ε₂ in both, and no such range is 0.05 eV wide. Within that stretch it comes nearest at 1.28 eV, where ε is −15 + 34i at 7° from c and 11 + 26i along b."]}, "run_times": {"this_property": ["r²SCAN single point with independent-particle optics (8 atoms, 384 k-points, 192-point k-mesh for the optics, 132 bands, k·p interpolation between the k-points): 1.8 min on 4 vCPUs (AMD EPYC)."]}}